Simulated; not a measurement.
{"formula": "AgCoF4", "space_group": "P-1", "property": "magnetic ground state among collinear orders", "method": {"name": "r²SCAN+U (U = 2.3 eV on Co)", "program": "dft", "known_error": "On oxides and halides with a U in our tests, it told rightly whether a magnet has a net moment or is an antiferromagnet in 158 of 184, missed measured ordered moments by 0.3 μB on average, and gave an order to 10 of 11 that really have none. Its competing phases and elements may have used any of our builds. Put on one zero, their energies agreed within 0.13 meV per atom in nine of ten, but about one magnetic run in fifty ended in another state."}, "notes": ["The moments are spins alone, and a site's is that within a sphere whose radius is about 0.4 of its atom's shortest bond.", "A label such as F3 counts that element's sites, in the structure's order.", "In our tests on five chlorides and bromides, the gap in r²SCAN with a U was up to 1.5 eV too narrow. We have tested no fluoride, whose gap may be several eV too narrow.", "With a U, an order of the d orbitals can distort a crystal far more than it really does."], "caution": "Some of these results are doubtful; see the notes after them.", "values": {"magnetic_order": "antiferromagnetic", "kind_of_order_is_decided_in_this_method": true, "net_moment_μB_per_formula_unit": 0.0, "site_moments_μB": {"Ag": [0.04, -0.04], "Co": [2.98, -2.98], "F3": [0.16, -0.16], "F1": [0.12, -0.12], "F2": [0.04, -0.04], "F4": [0.19, -0.19]}, "list_of_orders": [{"order": "spins opposed in half of the Co–Co pairs at 3.20 Å, all at 3.97 Å, none at 5.43 Å, all at 5.45 Å, none at 5.93 Å and 1/3 at 5.95 Å", "energy_meV_per_magnetic_atom": -26}, {"order": "spins opposed in half of the Co–Co pairs at 3.20 Å, all at 3.97 Å, none at 5.43 Å, all at 5.45 Å, all at 5.93 Å and 2/3 at 5.95 Å", "energy_meV_per_magnetic_atom": -26}, {"order": "the ground state's order (spins opposed in half of the Co–Co pairs at 3.20 Å, all at 3.97 Å, all at 5.43 Å, none at 5.45 Å, none at 5.93 Å and 1/3 at 5.95 Å)", "energy_meV_per_magnetic_atom": -26}, {"order": "spins opposed in half of the Co–Co pairs at 3.20 Å, all at 3.97 Å, all at 5.43 Å, none at 5.45 Å, all at 5.93 Å and 2/3 at 5.95 Å", "energy_meV_per_magnetic_atom": -26}, {"order": "parallel spins", "energy_meV_per_magnetic_atom": 0}]}, "structure": {"cell": {"a": 3.973, "b": 5.96, "c": 7.038, "alpha": 79.27, "beta": 89.73, "gamma": 89.85}, "sites": [["Ag", "2i", 0.2479, 0.4103, 0.272], ["Co", "2i", 0.2498, 0.1112, 0.8303], ["F", "2i", 0.249, 0.3305, 0.5998], ["F", "2i", 0.2496, 0.9141, 0.1223], ["F", "2i", 0.2505, 0.3537, 0.9558], ["F", "2i", 0.2536, 0.8522, 0.7341]], "relaxed_in": "r²SCAN+U (U = 2.3 eV on Co)", "starting_structure": "a calculated one from the Alexandria database"}, "ground_state": {"method": "r²SCAN+U", "program": "dft", "energy_above_hull_meV_per_atom": 62}, "notes_on_the_results": {"notes": ["By their coarse meshes of k-points, the list's energies can be several meV off.", "The crystal's structure is within 0.1 Å of space group P2_1/m.", "The crystal's relaxation began in space group C2/m with 12 atoms in the primitive cell, and didn't keep that symmetry.", "The crystal lies 62 meV per atom above another structure of this formula, one built by analogy with a form of AgPdF₄, in space group P2_1/c.", "Spins are opposed in half of the Co–Co pairs at 3.20 Å and in all at 3.97 Å. The spins form alternating (102) layers, 2.6 Å apart. The pairs that F bridges at over 140° are Co–F–Co at 3.97 Å (161°), all opposed.", "This is the lowest state found from 37 collinear starts. The list's distances and energies, per Co, are from rougher runs with fewer k-points, on one structure close to the final one. With the two compared states relaxed and with the full k-points, this state lies 24 meV per Co below parallel spins. The order that is lowest in the list has no final run to set against this one, so the pattern of the opposed spins is in doubt. The list leaves out further states, from −26 up.", "Parallel spins gain 88 meV per Co by a distortion that changes the crystal's symmetry, to which an opposed order led, and the comparison allows for that.", "The electrons with a U may settle in several states, and this is the lowest that a search found in this cell. The orbitals with a U have less symmetry than the starting structure, and the atoms were free to follow."]}}